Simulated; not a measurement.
{"formula": "BaBiZnF7", "space_group": "P2_1/c", "property": "refractive index and optical absorption", "method": {"name": "r²SCAN with spin–orbit coupling, by independent particles, with the shift that would give HSE06's gap without the coupling, and without excitons, local fields or phonons", "program": "dft", "known_error": "In our tests it missed 15 measured gaps of compounds of Tl, Pb or Bi by 0.4 eV on average, mostly too low, and eight refractive indices were 4% too high."}, "notes": ["Each transition is smeared by 0.1 eV, which limits how well an onset is placed.", "The remaining notes are on the crystal's structure and ground state.", "Without spin–orbit coupling, the gap in r²SCAN of a compound of Pb, Bi or Po can be far wider than the real one, as it is in PbTe and Bi₂Te₃.", "With spin–orbit coupling a gap in r²SCAN is usually too narrow, so it needn't be nearer the real one than the gap without."], "caution": "The crystal's structure or ground state is in some doubt; see the notes after the results.", "structure": {"cell": {"a": 5.613, "b": 10.948, "c": 9.645, "beta": 93.62}, "sites": [["Ba", "4e", 0.2501, 0.1564, 0.4725], ["Bi", "4e", 0.2265, 0.5766, 0.3635], ["Zn", "4e", 0.2892, 0.6485, 0.7107], ["F", "4e", 0.0158, 0.7436, 0.2755], ["F", "4e", 0.1064, 0.5172, 0.1516], ["F", "4e", 0.1481, 0.0048, 0.1135], ["F", "4e", 0.1812, 0.7289, 0.5294], ["F", "4e", 0.4057, 0.5513, 0.8664], ["F", "4e", 0.4169, 0.1142, 0.9089], ["F", "4e", 0.4997, 0.7059, 0.2761]], "relaxed_in": "r²SCAN", "starting_structure": "a calculated one from the Alexandria database"}, "values": {"refractive_index_at_long_wavelengths": 1.66, "electronic_permittivity": 2.75, "refractive_index_at_589_nm": 1.68, "refractive_index_at_589_nm_by_polarisation": {"at 18° from a": 1.66, "at 21° from c": 1.68, "along b": 1.69}, "birefringence_at_long_wavelengths": 0.027, "birefringence_at_589_nm": 0.028, "abbe_number": 44, "onset_of_direct_absorption_at_1_per_μm_eV": 5.87, "onset_above_band_gap_eV": 0.02, "onset_of_direct_absorption_at_10_per_μm_eV": 5.88, "direct_absorption_at_589_nm_per_μm": 0, "efficiency_of_an_ideal_solar_cell_0.5_μm_thick_by_direct_absorption_percent": 0.0}, "ground_state": {"method": "r²SCAN", "program": "dft", "energy_above_hull_meV_per_atom": 31, "magnetic_order": "none"}, "notes_on_the_results": {"notes": ["Every transition is moved up by 1.00 eV, which without the coupling would make the least direct gap 6.78 eV, as in HSE06. The coupling narrows r²SCAN's least direct gap by 0.92 eV, to 4.87 eV, which the shift makes 5.87 eV. It narrows r²SCAN's band gap by 0.87 eV, and the same change turns the 6.72 eV in HSE06 into 5.85 eV.", "Up to 13 eV, the mean ε₂, smoothed by 0.1 eV, has peaks of 3.3 at 6.1 eV, 3.4 at 8.0 eV and 2.1 at 9.7 eV.", "Without the coupling, by the same functional and shift, absorption would reach 1 per μm at 6.78 eV, which is 0.06 eV above its band gap of 6.72 eV; the index at 589 nm would be 1.66; the Abbe number would be 52.7; a film's efficiency would be 0.0%.", "The remaining notes are on the crystal's structure and ground state.", "The ground state's band edges weren't searched for again with spin–orbit coupling, so its gap with that may be too wide."]}, "run_times": {"this_property": ["r²SCAN single point (40 atoms, 20 k-points): 34 s on 4 vCPUs (AMD EPYC).", "HSE06 single point with band energies (40 atoms, 8 k-points, bands at 5 k-points): 43 s on 16 vCPUs (AMD EPYC).", "r²SCAN+SOC single point with band energies (40 atoms, 20 k-points, with a search for the band edges over many further k-points): 41 s on 16 vCPUs (AMD EPYC).", "r²SCAN+SOC single point with independent-particle optics (40 atoms, 45 k-points, 360-point k-mesh for the optics, 650 bands): 27 min on 16 vCPUs (AMD EPYC).", "r²SCAN single point with independent-particle optics, 2 runs (40 atoms, 325 bands): 71 s (36 k-points, 18-point k-mesh for the optics, k·p interpolation between the k-points) and 3.0 min (45 k-points, 360-point k-mesh for the optics) on 16 vCPUs (AMD EPYC).", "Together these used 8.6 vCPU-hours."]}}